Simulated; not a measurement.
{"formula": "Au2TiAl", "space_group": "Fm-3m", "property": "plasma frequency and Fermi velocity", "method": {"name": "r²SCAN", "program": "The DFT code and BoltzTraP2 26.3.1", "known_error": "In our tests on 28 metals, its plasma frequencies missed the measured ones by 13% in the median and were mostly too high, most of all in the magnets Fe and FeSn, at 1.7 and 2.6 times the measured."}, "notes": ["BoltzTraP2 interpolated the bands from 256 irreducible k-points. The sums over the Fermi surface are at 300 K, without spin–orbit coupling. The plasma frequency is Drude's, unscreened. All electrons are taken to have one mean free path λ, which isn't calculated. Correlations that make electrons heavier are left out."], "values": {"plasma_frequency_eV": 4.66, "rms_fermi_velocity_1e5_m_per_s": 5.72, "resistivity_times_mean_free_path_1e-16_ohm_m2": 13.4}, "structure": {"cell": {"a": 6.412}, "sites": [["Au", "8c", 0.25, 0.25, 0.25], ["Ti", "4a", 0, 0, 0], ["Al", "4b", 0.5, 0.5, 0.5]], "relaxed_in": "r²SCAN", "starting_structure": "a calculated one from the Materials Project"}, "ground_state": {"method": "r²SCAN", "program": "dft", "energy_above_hull_meV_per_atom": 38, "magnetic_order": "none"}, "run_times": {"this_property": ["r²SCAN single point with band energies, 5 runs (4 atoms, 9×9×9 k-mesh): from 3 s (bands at 47 k-points) to 8 s (bands at 320 k-points) on 4 vCPUs (AMD EPYC), summing to 26 s.", "BoltzTraP2, band interpolation and Boltzmann transport, 3 runs (4 atoms): from 7 s (3 bands, 47 irreducible k-points) to 9 s (4 bands, 256 irreducible k-points) on 4 vCPUs (AMD EPYC), summing to 23 s.", "Together these used 3.3 vCPU-minutes."]}}